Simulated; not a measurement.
{"formula": "ScPdAu", "space_group": "Cmcm", "property": "Mössbauer parameters", "of": {"nucleus": "197Au"}, "method": {"name": "r²SCAN", "program": "dft", "known_error": "Those of linear gold(I) were 11 to 38% too small, and those of square-planar gold(III) up to 1.9 mm/s off, most of all where the measured one is near zero."}, "notes": ["Spin–orbit coupling is left out, which can move the gradients at and beside Au. In our tests it moved some heavy elements' by next to nothing, and Bi's in Bi₂Se₃ by over half.", "The line was fitted to shifts from −1.47 to +2.45 mm/s, so one outside that range may be further off."], "structure": {"cell": {"a": 4.518, "b": 8.497, "c": 5.553}, "sites": [["Sc", "4c", 0, 0.31, 0.25], ["Pd", "4a", 0, 0, 0], ["Au", "4c", 0, 0.631, 0.25]], "relaxed_in": "r²SCAN", "starting_structure": "a calculated one from the Alexandria database"}, "values": {"sites": {"Au": {"isomer_shift_mm_per_s": null, "quadrupole_splitting_mm_per_s": -2.47, "Vzz_1e21_V_per_m2": -23.2, "asymmetry": 0.05, "Vzz_axis": "along a"}}}, "ground_state": {"method": "r²SCAN", "program": "dft", "energy_above_hull_meV_per_atom": 85, "magnetic_order": "none"}, "notes_on_the_results": {"notes": ["The parameters are for atoms at rest. Velocities are for the γ ray of 77.3 keV. The splitting has the sign of eQVzz, for the ground level's tabulated quadrupole moment Q of +547 mb (Stone, IAEA, INDC(NDS)-0833, 2021).", "At Au the isomer shift comes out as +6.55 mm/s.", "By Löwdin's projections in the DFT code, Au's d orbitals hold 9.59 electrons, and dxy + dx²−y² − (dxz + dyz)/2 − dz² is +0.01, with z along the axis of Vzz. These counts move charge from anions to cations, so they compare only between sites with like neighbours, and to about 0.03 electron. A positive imbalance makes Vzz more positive, but uneven p orbitals, which aren't counted, often outweigh it.", "The isomer shift is against a source in Pt, from the density at the nucleus by a straight line that is fitted to the measured shifts of 12 sites. It misses those by nearly a fifth of their range, so the shift isn't given as a value."]}, "run_times": {"this_property": ["r²SCAN single point with electric field gradients (6 atoms, 3,840 k-points): 2.0 min on 4 vCPUs (Intel Xeon).", "r²SCAN single point with electric field gradients on a coarser k-mesh as a check (6 atoms, 1,944 k-points): 65 s on 4 vCPUs (Intel Xeon).", "r²SCAN single point (6 atoms, 864 k-points): 41 s on 4 vCPUs (Intel Xeon).", "Together these used 15 vCPU-minutes."]}}